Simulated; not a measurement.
{"formula": "PbTe", "space_group": "Fm-3m", "property": "relaxed structure and ground state", "method": {"name": "AM05", "program": "VASP 6.6.1", "in_general": "The crystal is relaxed with density functional theory in VASP, a plane-wave PAW code, using AM05, a GGA functional, with spin. DFT starts from a learned potential's guess (PET-MAD or PET-OMat) where that lies near the starting structure, and from the starting structure too where the guess goes far. A few collinear magnetic orders are tried wherever a moment survives, and the relaxation keeps the starting symmetry unless such an order lowers it. All this is at 0 K, for perfectly ordered crystals, without zero-point energy, spin–orbit coupling, a Hubbard U or long-range dispersion forces. VASP gives the energies, forces and stresses, and our own optimiser moves the atoms and the cell, with the stress corrected for the finite cutoff.", "caveats": ["Spin–orbit coupling, which is left out, may narrow or close this gap. In our tests on 186 insulators with lead, pooled over methods from PBE and r²SCAN to hybrids and G₀W₀, it took 0.3 eV off the gap in the median, and up to 1.4."]}, "structure": {"cell": {"a": 6.467}, "sites": [["Pb", "4a", 0, 0, 0], ["Te", "4b", 0.5, 0.5, 0.5]], "relaxed_in": "AM05", "starting_structure": "a measured one from the Crystallography Open Database", "before_relaxation": {"space_group": "Fm-3m", "cell": {"a": 6.454}, "sites": [["Pb", "4a", 0, 0, 0], ["Te", "4b", 0.5, 0.5, 0.5]]}}, "values": {"volume_Å3_per_atom": 33.8, "density_g_per_cm3": 8.22, "formation_energy_eV_per_atom": -0.368, "band_gap_eV": 0.72, "least_direct_gap_eV": 0.72, "magnetic_order": "none"}, "measured": ["Measured at 298 K: a = 6.454 Å (Noda et al., Acta Crystallographica C, 1987; COD 9011358). The relaxed volume is 0.6% larger."], "notes_on_the_results": {"notes": ["Relaxed PbTe: space group Fm-3m, 2 atoms in the primitive cell, 33.80 Å³ per atom, 8.22 g/cm³", "Neighbours: Pb has 6 Te at 3.23 Å [PbTe₆ octahedron]. Te has 6 Pb at 3.23 Å.", "Formation energy: −0.368 eV per atom, from fcc Pb (space group Fm-3m) and trigonal Te (space group P3_121).", "Magnetism: no moments survive from a start with parallel spins.", "Band gap (AM05): 0.72 eV, direct, at L. Spin–orbit coupling, which is left out, may narrow or close this gap. In our tests on 186 insulators with lead, pooled over methods from PBE and r²SCAN to hybrids and G₀W₀, it took 0.3 eV off the gap in the median, and up to 1.4."]}, "run_times": {"this_calculation": ["VASP, AM05 single point, 2 runs (2 atoms): 12 s (4×4×4 k-mesh, spin-polarised, light settings) and 17 s (7×7×7 k-mesh) on 16 vCPUs (AMD EPYC).", "The learned potential PET-OMat, finite-difference Hessian to precondition DFT's relaxation (2 atoms): 13 s on 4 vCPUs (AMD EPYC).", "VASP, AM05 relaxation (2 atoms, 5×5×5 k-mesh, 4 steps): 37 s on 16 vCPUs (AMD EPYC).", "VASP, AM05 single point with band energies (2 atoms, 7×7×7 k-mesh, bands at 77 k-points): 28 s on 16 vCPUs (AMD EPYC).", "Together these used 26 vCPU-minutes."]}}